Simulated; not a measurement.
{"formula": "Pb2ReF8", "space_group": "P-1", "property": "magnetic ground state among collinear orders", "method": {"name": "r²SCAN+rVV10", "program": "dft", "known_error": "On insulators without a U in our tests, it told rightly whether a magnet has a net moment or is an antiferromagnet in 124 of 135, missed measured ordered moments by 0.4 μB on average, and gave an order to 9 of 22 that really have none. Its competing phases and elements may have used any of our builds. Put on one zero, their energies agreed within 0.13 meV per atom in nine of ten, but about one magnetic run in fifty ended in another state."}, "notes": ["The moments are spins alone, and a site's is that within a sphere whose radius is about 0.4 of its atom's shortest bond. That holds only a third to three quarters of a 4d or 5d ion's spin.", "A label such as F1 counts that element's sites, in the structure's order.", "The values with spin–orbit coupling rest on a further run, with no atom moved and the spins started along c. All the others leave it out.", "Without a U, the gap in r²SCAN+rVV10 of a compound with moments on an open d shell can be several times too narrow.", "With spin–orbit coupling a gap in r²SCAN+rVV10 is usually too narrow, so it needn't be nearer the real one than the gap without.", "The magnetic orders were compared without spin–orbit coupling, which is strong on Re, and can change which is lowest."], "caution": "Some of these results are doubtful; see the notes after them.", "values": {"magnetic_order": "antiferromagnetic", "kind_of_order_is_decided_in_this_method": true, "net_moment_μB_per_formula_unit": 0.0, "site_moments_μB": {"Re": [1.46, -1.46], "F1": [0.07, -0.07], "F2": [0.07, -0.07], "F4": [0.06, -0.06]}, "with_spin_orbit": {"sizes_of_spin_moments_μB": {"Re": 1.43}}, "without_it_on_the_same_k_points": {"sizes_of_spin_moments_μB": {"Re": 1.46}}, "list_of_orders": [{"order": "the ground state's order (spins opposed in all of the Re–Re pairs at 4.70 Å, all at 5.02 Å and all at 7.26 Å)", "energy_meV_per_magnetic_atom": -1.7}, {"order": "spins opposed in all of the Re–Re pairs at 4.70 Å, all at 5.02 Å and none at 7.26 Å", "energy_meV_per_magnetic_atom": -1.6}, {"order": "spins opposed in all of the Re–Re pairs at 4.70 Å, none at 5.02 Å and none at 7.26 Å", "energy_meV_per_magnetic_atom": -1.5}, {"order": "spins opposed in all of the Re–Re pairs at 4.70 Å, none at 5.02 Å and all at 7.26 Å", "energy_meV_per_magnetic_atom": -1.4}, {"order": "parallel spins", "energy_meV_per_magnetic_atom": 0}]}, "structure": {"cell": {"a": 4.697, "b": 5.022, "c": 7.258, "alpha": 108.32, "beta": 104.5, "gamma": 94.92}, "sites": [["Pb", "2i", 0.3213, 0.3367, 0.6573], ["Re", "1a", 0, 0, 0], ["F", "2i", 0.2359, -0.004, 0.2634], ["F", "2i", 0.2591, 0.8107, 0.8491], ["F", "2i", 0.2454, 0.6075, 0.4515], ["F", "2i", 0.2379, 0.366, 0.0391]], "relaxed_in": "r²SCAN+rVV10", "starting_structure": "a calculated one from the Alexandria database"}, "ground_state": {"method": "r²SCAN+rVV10", "program": "dft", "energy_above_hull_meV_per_atom": 0}, "notes_on_the_results": {"notes": ["By their coarse meshes of k-points, the list's energies can be several meV off.", "The crystal's relaxation moved far from the starting structure.", "Spins are opposed in all of the Re–Re pairs at 4.70 Å and in all at 5.02 Å. The spins form alternating (1 1 −1) layers, 3.3 Å apart.", "This is the lowest state found from 13 collinear starts. The list's distances and energies, per Re, are from rougher runs with fewer k-points, on the structure relaxed from parallel spins. With the two compared states relaxed and with the full k-points, this state lies 1.7 meV per Re below parallel spins. The list leaves out further states, from −0.3 up."]}}